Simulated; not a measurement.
{"formula": "La2Pt6Si", "space_group": "C2/m", "property": "electric field gradients and quadrupole couplings", "method": {"name": "r²SCAN", "program": "dft", "known_error": "These runs use's own PAW data, which differ from the ground state's."}, "notes": ["The gradients are for atoms at rest. Vzz is the tensor's principal value of largest size. A coupling is the size of eQVzz/h, for the isotope's tabulated quadrupole moment Q (Stone, IAEA, INDC(NDS)-0833, 2021). A site's number counts its element's sites in the structure's order.", "Spin–orbit coupling is left out, which can move the gradients at and beside Pt. In our tests it moved some heavy elements' by next to nothing, and Bi's in Bi₂Se₃ by over half."], "caution": "Some of these results are doubtful; see the notes after them.", "structure": {"cell": {"a": 9.865, "b": 5.707, "c": 6.207, "beta": 104.54}, "sites": [["La", "4i", 0.3607, 0, 0.1573], ["Pt", "4i", 0.1183, 0, 0.6997], ["Pt", "8j", 0.1365, 0.2518, 0.3065], ["Si", "2a", 0, 0, 0]], "relaxed_in": "r²SCAN", "starting_structure": "a calculated one from the Alexandria database"}, "values": {"sites": {"La": {"Vzz_1e21_V_per_m2": 2.23, "asymmetry": 0.57, "isotope": "139La", "quadrupole_coupling_size_MHz": 11.1, "highest_NQR_line_MHz": 2.3}, "Pt1": {"Vzz_1e21_V_per_m2": 19.6, "asymmetry": 0.71, "Vzz_axis": "along b"}, "Pt2": {"Vzz_1e21_V_per_m2": 22.6, "asymmetry": 0.91, "Vzz_axis": "at 73° to its shortest bond (to Si)"}, "Si": {"Vzz_1e21_V_per_m2": -2.79, "asymmetry": 0.24}}}, "ground_state": {"method": "r²SCAN", "program": "dft", "energy_above_hull_meV_per_atom": 43, "magnetic_order": "none"}, "notes_on_the_results": {"notes": ["By Löwdin's projections in the DFT code, Pt1's d orbitals hold 9.00 electrons, and dxy + dx²−y² − (dxz + dyz)/2 − dz² is −0.06, with z along the axis of Vzz; Pt2's d orbitals hold 9.01 electrons, and dxy + dx²−y² − (dxz + dyz)/2 − dz² is −0.07, with z along the axis of Vzz. These counts move charge from anions to cations, so they compare only between sites with like neighbours, and to about 0.03 electron. A positive imbalance makes Vzz more positive, but uneven p orbitals, which aren't counted, often outweigh it.", "The gradient at Pt1 and Pt2 is what is left of large parts that cancel.", "At La and Si, a coarser mesh of k-points may change the gradient by up to a quarter, or by 0.04 × 10²¹ V/m² where it is small.", "We haven't compared a gradient at Pt1 and Pt2 with measurement, so the known error doesn't cover it.", "Where the asymmetry is near 1, Vzz's sign and axis say little."]}, "run_times": {"this_property": ["r²SCAN single point with electric field gradients (9 atoms, 2,475 k-points): 50 s on 16 vCPUs (Intel Xeon).", "r²SCAN single point with electric field gradients on a coarser k-mesh as a check (9 atoms, 1,089 k-points): 70 s on 4 vCPUs (Intel Xeon).", "r²SCAN single point (9 atoms, 540 k-points): 17 s on 16 vCPUs (Intel Xeon).", "Together these used 23 vCPU-minutes."]}}